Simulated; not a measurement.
{"material": "an amorphous solid of 49.3% PbO, 50.7% SiO₂ by moles", "nominal_atomic_percent": {"O": 60.12, "Pb": 19.65, "Si": 20.23}, "how_its_cells_were_made": "The learned potential PET-MAD-S 1.6 cooled 6 melts of about 99 atoms (starting temperature 3600 to 4400 K) at 78 to 96 K/ps, with its pressure corrected to DFT's, to 45% of their starting temperature, and then to 300 K in a few ps. VASP, in r²SCAN+rVV10 without spin, then relaxed each glass's atoms and volume at 0 K. Springs kept the hot anions from pairing. So fast a quench leaves more disorder than a real glass has, and the composition may really crystallise or unmix.", "cell": "Number 2 of 6. One cell's values scatter about the glass's.", "atoms_in_the_cell": {"O": 59, "Pb": 19, "Si": 20}, "structure": {"method": "A learned potential's quench, last relaxed in r²SCAN+rVV10 by our DFT code.", "cubic_cell_side_angstrom": 11.621, "positions_angstrom": {"O": [[9.78, 0.01, 4.97], [9.38, 2.79, 0.31], [11.4, 5.06, 11.27], [1.98, 3.7, 3.12], [9.97, 1.78, 2.71], [10.72, 1.87, 9.79], [7.32, 6.5, 3.67], [3.03, 10.23, 2.52], [6.12, 4.42, 1.23], [7.44, 11.02, 6.19], [10.89, 2.76, 7.25], [6.66, 10.82, 1.44], [9.12, 7.23, 6.93], [2.51, 9.73, 9.44], [8.98, 0.95, 8.18], [10.59, 4.29, 2.1], [0.79, 5.85, 4.35], [6.98, 3.79, 3.64], [5.01, 0.18, 3.31], [1.49, 11.56, 11.03], [4.72, 8.4, 1.35], [11.01, 5.84, 8.3], [6.37, 7.04, 8.43], [7.8, 8.07, 1.3], [2.18, 8.37, 0.77], [0.08, 0.55, 7.49], [8.32, 5.63, 0.24], [9.28, 7.84, 10.72], [1.81, 7.28, 9.07], [6.53, 1.84, 1.9], [8.42, 9.34, 4.34], [6.21, 5.24, 5.78], [4.45, 5.19, 9.07], [11.61, 7.43, 6.27], [5.96, 6.26, 11.0], [9.92, 10.63, 10.41], [3.23, 6.04, 3.18], [2.8, 1.28, 2.37], [5.73, 10.43, 8.84], [10.79, 8.61, 8.47], [4.29, 7.76, 9.88], [5.71, 1.48, 8.38], [7.54, 0.21, 3.72], [2.01, 2.36, 6.92], [3.64, 8.54, 7.43], [3.11, 3.31, 0.65], [10.26, 6.84, 1.37], [3.83, 10.4, 0.02], [2.16, 8.15, 4.99], [4.09, 11.48, 7.04], [2.33, 5.95, 6.41], [1.07, 5.82, 1.78], [4.51, 3.19, 2.93], [0.23, 1.83, 4.97], [6.92, 3.87, 10.39], [3.74, 0.42, 9.65], [2.76, 0.06, 4.68], [8.74, 5.0, 5.19], [0.28, 2.12, 1.09]], "Pb": [[9.77, 4.23, 10.06], [4.78, 3.13, 10.05], [11.56, 9.04, 10.7], [1.33, 2.18, 10.84], [4.19, 6.77, 5.22], [8.71, 0.86, 10.77], [8.78, 9.4, 9.02], [2.1, 10.07, 6.4], [6.26, 9.31, 11.45], [7.33, 1.51, 6.82], [11.47, 0.22, 3.41], [9.57, 7.18, 4.48], [9.59, 2.62, 4.75], [6.55, 8.57, 3.14], [1.6, 5.17, 8.5], [3.33, 6.41, 0.72], [7.78, 5.41, 7.48], [5.99, 9.09, 7.1], [3.81, 1.79, 5.82]], "Si": [[1.78, 5.32, 3.17], [4.84, 0.1, 8.47], [8.35, 10.89, 4.82], [6.45, 0.33, 2.54], [7.25, 5.14, 4.54], [10.48, 2.74, 1.49], [11.21, 5.5, 1.18], [3.05, 8.27, 8.92], [0.54, 1.88, 6.55], [3.06, 2.89, 2.18], [10.51, 1.44, 8.25], [8.88, 7.18, 0.51], [2.84, 10.96, 10.47], [1.32, 6.88, 5.53], [3.37, 9.34, 1.21], [6.04, 3.31, 2.41], [6.86, 5.0, 11.53], [5.28, 6.5, 9.5], [10.64, 7.24, 7.6], [3.4, 0.02, 3.2]]}}, "density": {"method": "The volume that VASP's r²SCAN+rVV10 gave after the learned potential's quench.", "known_error": "It was 4% from the measured density (root mean square) in 45 oxide glasses and dense films.", "g_per_cm3": 5.76}, "thermal_conductivity": {"method": "Calculated by the harmonic theory of Allen and Feldman, in r²SCAN+rVV10 without spin, by our plane-wave PAW DFT code. That relaxed the cell's atoms again at its volume, to 0.003 eV/Å, and found its force constants by perturbation theory, at 500 eV and Γ. They were interpolated to 4×4×4 wavevectors, with the long-ranged forces of the Born charges. A mode's diffusivity sums its couplings to the others by the heat flux, and we gave that sum's delta function a Gaussian's standard deviation of 1.1 meV, which is four spacings of the lower half of the modes. The modes have Bose–Einstein statistics, and the structure is frozen at every temperature. Anharmonicity, the long free paths of sound waves, any electrons' heat and a film's interfaces are left out.", "known_error": "It usually reads low, and it failed its check on films. For about 55 bulk oxide glasses at room temperature, it gave a median 0.8 of the measured value, and 0.65 to 1.1 for eight in ten. About a quarter of those were measured as diffusivities, which we multiplied by our own heat capacities. For 19 oxide and nitride films the median was 0.8 too, but that range was 0.5 to 1.6, and it predicted the changes between one laboratory's films no better than assuming none. In–Zn and In–Ga–Zn oxides read 0.45 to 0.75, and no oxide of Hf or Zr could be checked. Other temperatures are nearly unchecked, and the cold values can be much lower still, as Si₃N₄'s was at 100 K.", "cautions": ["Some of these results are doubtful; see the notes after them."], "at_300_k_w_per_m_k": 0.414, "along_x_y_and_z_at_300_k_w_per_m_k": [0.411, 0.421, 0.41], "by_temperature_w_per_m_k": {"100 K": 0.237, "150 K": 0.304, "200 K": 0.353, "250 K": 0.388, "300 K": 0.414, "400 K": 0.449, "500 K": 0.471, "600 K": 0.485}, "notes_on_the_results": {"cautions": ["In this cell, some interpolated modes away from Γ are imaginary, and are left out."]}}, "dielectric_response": {"method": "Perturbation theory in r²SCAN+rVV10 by our DFT code, on a shifted 2×2×2 mesh, with the ions' part from the harmonic modes at Γ. One soft mode can dominate that part in a cell.", "known_error": "These weren't themselves checked against measurements. In 356 oxide cells both constants were a median 2% above those of a method in VASP, whose static constant erred by about 25% against measured oxides. That one was 1.6 to 1.8 times too high for five of nine films with much La or Zr, and only 0.4 to 0.6 of the four highest measured constants, those of Nb₂O₅, SrTa₂O₆, LaLuO₃ and a bismuth borate.", "electronic_dielectric_constant": 3.55, "static_dielectric_constant": 12.7, "mean_born_charges_e": {"O": -2.03, "Pb": 2.86, "Si": 3.27}}, "run_times": ["r²SCAN+rVV10 relaxation, perturbation theory with a field and Allen–Feldman sums in our DFT code (98 atoms): 639 s on 16 vCPUs (AMD EPYC)."]}